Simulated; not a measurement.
{"formula": "Ni3Rh4Ir", "space_group": "C2/m", "property": "electric field gradients and quadrupole couplings", "method": {"name": "r²SCAN", "program": "our DFT code", "known_error": "These runs use our DFT code's usual PAW data, as the ground state did."}, "notes": ["The gradients are for atoms at rest. Vzz is the tensor's principal value of largest size. A coupling is the size of eQVzz/h, for the isotope's tabulated quadrupole moment Q (Stone, IAEA, INDC(NDS)-0833, 2021). A site's number counts its element's sites in the structure's order.", "Spin–orbit coupling is left out, which can move the gradients at and beside Ir. In our tests it moved some heavy elements' by next to nothing, and Bi's in Bi₂Se₃ by over half.", "The gradients are those of the magnetic state, whose order, uneven filling of the orbitals or slight distortion can give a site a gradient or an asymmetry that the structure's symmetry forbids. Where it makes a site's atoms differ, the largest is given. An NQR line leaves out the hyperfine field of that order, which would split it.", "The remaining notes are on the crystal's structure and ground state.", "r²SCAN can give a metal moments that are too large, or that the real one lacks, and can choose the wrong order."], "values": {"sites": {"Ni1": {"Vzz_1e21_V_per_m2": 0.83, "asymmetry": 0.5, "isotope": "61Ni", "quadrupole_coupling_size_MHz": 3.26, "highest_NQR_line_MHz": 1.7}, "Ni2": {"Vzz_1e21_V_per_m2": -1.09, "asymmetry": 0.17, "isotope": "61Ni", "quadrupole_coupling_size_MHz": 4.28, "highest_NQR_line_MHz": 2.15}, "Rh1": {"Vzz_1e21_V_per_m2": -0.5, "asymmetry": 0.26}, "Rh2": {"Vzz_1e21_V_per_m2": -0.6, "asymmetry": 0.32}, "Ir": {"Vzz_1e21_V_per_m2": -2.73, "asymmetry": 0.71, "Vzz_axis": "at 37° to its shortest bond (to Rh)", "isotope": "191Ir", "quadrupole_coupling_size_MHz": 53.9, "highest_NQR_line_MHz": 29.1}}}, "structure": {"cell": {"a": 8.29, "b": 3.72, "c": 7.452, "beta": 116.9}, "sites": [["Ni", "2a", 0, 0, 0], ["Ni", "4i", 0.4981, 0, 0.2474], ["Rh", "4i", 0.2475, 0, 0.3724], ["Rh", "4i", 0.253, 0, 0.8786], ["Ir", "2c", 0, 0, 0.5]], "relaxed_in": "r²SCAN", "starting_structure": "a calculated one from the Alexandria database"}, "ground_state": {"method": "r²SCAN", "program": "our DFT code", "energy_above_hull_meV_per_atom": 40, "magnetic_order": "ferromagnetic"}, "notes_on_the_results": {"notes": ["By Löwdin's projections in our DFT code, Ir's d orbitals hold 7.87 electrons, and dxy + dx²−y² − (dxz + dyz)/2 − dz² is +0.07, with z along the axis of Vzz. These counts move charge from anions to cations, so they compare only between sites with like neighbours, and to about 0.03 electron. A positive imbalance makes Vzz more positive, but uneven p orbitals, which aren't counted, often outweigh it.", "The gradient at Ir is less sure than the known error says.", "The gradient at Ni1 and Ni2 is less sure than the known error says. In our repeats of gradients over 0.3 × 10²¹ V/m² that passed our other checks, our DFT code's and VASP's sizes differed by over a quarter at 17 of 48 sites of Ni, against 4% of the sites of most other elements.", "At Ni1, Ni2, Rh1 and Rh2, a coarser mesh of k-points may change the gradient by up to a quarter, or by 0.04 × 10²¹ V/m² where it is small."]}, "run_times": {"this_property": ["Our DFT code, r²SCAN single point with electric field gradients (8 atoms, 3,888 k-points, spin-polarised): 4.1 min on 16 vCPUs (Intel Xeon).", "Our DFT code, r²SCAN single point with electric field gradients on a coarser k-mesh as a check (8 atoms, 1,944 k-points, spin-polarised): 6.2 min on 16 vCPUs (Intel Xeon).", "Our DFT code, r²SCAN single point (8 atoms, 960 k-points, spin-polarised): 66 s on 16 vCPUs (AMD EPYC).", "Together these used 3.1 vCPU-hours."]}}